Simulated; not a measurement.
{"formula": "SrV3O7", "space_group": "Pmmn", "property": "Bader charges", "method": {"name": "r²SCAN+U (U = 1 eV on V), with Bader's analysis of the density", "program": "our DFT code", "known_error": "In our tests on over 100 crystals, our DFT code's and VASP's mean charges of an element differed by 0.01 e in the median, and by about 0.3 e at most, in perchlorates, where our DFT code's match a calculation with all the electrons."}, "notes": ["Sites are numbered by element in the order of the structure's list, and are given only where an element's atoms differ by 0.05 e or more.", "A Bader charge is not an oxidation state: in a salt it's usually smaller, and in an alloy it also counts how the atoms share the space.", "Our own script averages the atoms' charges, and gives any maximum of the density on a bond between two like atoms of a non-metal or metalloid to those atoms.", "The remaining notes are on the crystal's structure and ground state.", "r²SCAN+U can choose the wrong magnetic order, or give one to a crystal that really has none.", "A U can give moments to a compound with one d electron that really has none, as it does the metal SrVO₃, and VO₂, whose ions really pair."], "values": {"mean_charges_e": {"Sr": 1.69, "V": 2.1, "O": -1.14}, "charges_of_unlike_sites_e": {"O1": -0.98, "O2": -0.97, "O3": -1.27}, "mean_basin_volumes_Å3": {"Sr": 17.1, "V": 8.0, "O": 15.5}}, "structure": {"origin_choice": 2, "cell": {"a": 5.271, "b": 10.495, "c": 5.4}, "sites": [["Sr", "2a", 0.25, 0.25, 0.1446], ["V", "2b", 0.25, 0.75, 0.4094], ["V", "4e", 0.25, 0.0167, 0.622], ["O", "2b", 0.25, 0.75, 0.1084], ["O", "4e", 0.25, 0.049, 0.9143], ["O", "8g", 0.0132, 0.6205, 0.5385]], "relaxed_in": "r²SCAN+U (U = 1 eV on V)", "starting_structure": "a measured one from the Crystallography Open Database"}, "ground_state": {"method": "r²SCAN+U", "program": "our DFT code", "energy_above_hull_meV_per_atom": 10, "magnetic_order": "antiferromagnetic"}, "run_times": {"this_property": ["Our DFT code, r²SCAN+U single point with Bader charges (22 atoms, 144 k-points, spin-polarised): 70 s on 16 vCPUs (Intel Xeon)."]}}